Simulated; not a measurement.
{"formula": "Er2Cu(SO4)2(TeO3)2", "space_group": "P-1", "property": "orbital make-up of the electronic states", "method": {"name": "r²SCAN+U (U = 3 eV on Cu), with Löwdin's projections of the states", "program": "our DFT code", "known_error": "In our tests on eleven compounds of Cr to Ni, VASP's U, which acts on other orbitals than our DFT code's, gave the d states 1 to 9 points more of the valence edge, in one made the lowest empty state another band's, and moved the d states' centre up by up to 0.4 eV and the anion's p down by up to 0.6 in the five where those were compared, while another choice of orbitals often changes a share by 10 to 60% of itself."}, "notes": ["Our DFT code projects the states on free atoms' orbitals, made orthogonal by Löwdin's method, and our own script averages over energy, so counts and shares are approximate.", "A shell's centre is the mean energy of the middle 80% of its filled states, over all its element's atoms, and its marks are the means around their 10% and 90% points. Its count includes its share of the bonds, so a formally empty shell has one too.", "What a shell has below the lowest energy that is counted, as in the 2s bands of N, O and F, is left out, so its count can be short.", "Energies are from the valence-band top, and states are counted down to −12 eV, or −17 for Te 5s. A shell may have gaps between its marks, so its centre is a mean and needn't be a level. Weight in a distant band can pull a mark far out, and the centre too.", "The U lowers the filled states of the shell that it acts on and raises the empty ones, so these figures depend on its size.", "The shares of the highest filled and the lowest empty state are means over any states that are degenerate with them. Those within 0.3 eV can differ, since a flatter band nearby can outweigh that state.", "The rest of the states lies in shells that aren't named, such as most elements' outer s, or in no orbital, as between the atoms. Most metals' empty p shells aren't projected on, so their neighbours' counts and shares take in part of that weight.", "The d shell of Er is wide enough to take in part of the neighbours' states, so its weight in the filled states can be too high.", "These states are calculated without spin–orbit coupling, which would split Te 5p.", "The remaining notes are on the crystal's structure and ground state.", "Er is calculated as trivalent, with its 4f electrons held in the core, so their moment and levels are left out. Its PAW file is pslibrary's, regenerated with an added f projector that was set by agreement with VASP.", "VASP's runs for spin–orbit coupling didn't start from the ground state's filling of the orbitals, and with a U they may have ended in others.", "In our tests on ten oxides and oxychlorides of divalent Cu, the gap in r²SCAN with a U missed measured ones by 0.4 eV on average, and was from 1.0 too narrow to 0.4 too wide.", "The ground state's values with spin–orbit coupling are our DFT code's without it, plus the changes that VASP finds in r²SCAN+U, since our DFT code can't add it with our PAW files that hold 4f electrons in the core.", "r²SCAN+U can choose the wrong magnetic order, or give one to a crystal that really has none."], "caution": "The crystal's structure or ground state is in some doubt; see the notes after the results.", "structure": {"cell": {"a": 5.145, "b": 7.788, "c": 8.062, "alpha": 62.61, "beta": 73.98, "gamma": 85.14}, "sites": [["Er", "2i", 0.0672, 0.2509, 0.5206], ["Cu", "1a", 0, 0, 0], ["Te", "2i", 0.492, 0.7261, 0.1554], ["S", "2i", 0.2566, 0.7475, 0.749], ["O", "2i", 0.1419, 0.7454, 0.937], ["O", "2i", 0.1446, 0.585, 0.7379], ["O", "2i", 0.1767, 0.9231, 0.5914], ["O", "2i", 0.2509, 0.9272, 0.1598], ["O", "2i", 0.2502, 0.5583, 0.3907], ["O", "2i", 0.2724, 0.1882, 0.7521], ["O", "2i", 0.4466, 0.2611, 0.2883]], "relaxed_in": "r²SCAN+U (U = 3 eV on Cu)", "starting_structure": "a measured one from the Crystallography Open Database"}, "values": {"filled_shells": {"Er 5d": {"electrons_per_atom": 1.1, "centre_eV": -3.66, "lower_mark_eV": -7.5, "upper_mark_eV": -1.2}, "Cu 3d": {"electrons_per_atom": 9.2, "centre_eV": -2.91, "lower_mark_eV": -5.2, "upper_mark_eV": -0.7}, "Te 5s": {"electrons_per_atom": 1.4, "centre_eV": -7.83, "lower_mark_eV": -9.8, "upper_mark_eV": -0.9}, "Te 5p": {"electrons_per_atom": 1.9, "centre_eV": -3.98, "lower_mark_eV": -5.8, "upper_mark_eV": -0.9}, "S 3p": {"electrons_per_atom": 1.2, "centre_eV": -6.58, "lower_mark_eV": -7.2, "upper_mark_eV": -4.4}, "O 2p": {"electrons_per_atom": 4.9, "centre_eV": -2.92, "lower_mark_eV": -6.8, "upper_mark_eV": -0.7}}, "shares_within_0.3_eV_of_the_valence_band_top_percent": {"O 2p": 69, "Cu 3d": 25, "Er 5d": 1, "Te 5p": 1, "Te 5s": 1, "the rest": 3}, "shares_within_0.3_eV_of_the_conduction_band_bottom_percent": {"Cu 3d": 67, "O 2p": 25, "Te 5p": 2, "Er 5d": 1, "the rest": 5}, "shares_of_the_highest_filled_state_percent": {"O 2p": 75, "Cu 3d": 21, "Er 5d": 1, "Te 5s": 1, "the rest": 3}, "shares_of_the_lowest_empty_state_percent": {"Cu 3d": 67, "O 2p": 25, "Te 5p": 2, "the rest": 5}}, "ground_state": {"method": "r²SCAN+U", "program": "our DFT code", "energy_above_hull_meV_per_atom": 0, "magnetic_order_without_4f_moments": "antiferromagnetic"}, "notes_on_the_results": {"notes": ["The remaining notes are on the crystal's structure and ground state.", "The electrons with a U may settle in several states, and this is the lowest that a search found in this cell."]}, "run_times": {"this_property": ["Our DFT code, r²SCAN+U single point with density of states (42 atoms, 48 k-points, 448-point k-mesh for the density of states, spin-polarised): 5.3 min on 16 vCPUs (AMD EPYC)."]}}